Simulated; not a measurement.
{"formula": "C7H3Br2NO", "space_group": "P-1", "property": "orbital make-up of the electronic states", "method": {"name": "r²SCAN+rVV10, with Löwdin's projections of the states", "program": "our DFT code", "known_error": "In our tests on 61 crystals, our DFT code and VASP agreed within 0.05 eV on a centre and 1 point on a share nine times in ten, but another choice of orbitals often changes a share by 10 to 60% of itself, and typically moves a centre by 0.1 eV, or by 0.3 for an early metal's d and 0.7 for a metal's p."}, "notes": ["Our DFT code projects the states on free atoms' orbitals, made orthogonal by Löwdin's method, and our own script averages over energy, so counts and shares are approximate.", "A shell's centre is the mean energy of the middle 80% of its filled states, over all its element's atoms, and its marks are the means around their 10% and 90% points. Its count includes its share of the bonds, so a formally empty shell has one too.", "Energies are from the valence-band top, and states are counted down to −12 eV. A shell may have gaps between its marks, so its centre is a mean and needn't be a level. Weight in a distant band can pull a mark far out, and the centre too.", "The shares of the highest filled and the lowest empty state are means over any states that are degenerate with them. Those within 0.3 eV can differ, since a flatter band nearby can outweigh that state.", "The rest of the states lies in shells that aren't named, such as most elements' outer s, or in no orbital, as between the atoms.", "These states are calculated without spin–orbit coupling, which would split Br 4p.", "The remaining notes are on the crystal's structure and ground state.", "In a crystal of molecules, the gap in r²SCAN+rVV10 was typically 35 to 45% narrower than by G₀W₀ in our tests."], "caution": "Some of these results are doubtful; see the notes after them.", "structure": {"cell": {"a": 8.075, "b": 9.014, "c": 11.551, "alpha": 95.13, "beta": 108.1, "gamma": 106.93}, "sites": [["C", "2i", 0.1205, 0.2348, 0.4469], ["C", "2i", 0.1239, 0.4159, 0.62], ["C", "2i", 0.1595, 0.1043, 0.4073], ["C", "2i", 0.1648, 0.2846, 0.5745], ["C", "2i", 0.2327, 0.6222, 0.0715], ["C", "2i", 0.2426, 0.0208, 0.4907], ["C", "2i", 0.247, 0.2038, 0.6606], ["C", "2i", 0.2635, 0.4905, 0.0193], ["C", "2i", 0.2611, 0.6566, 0.1964], ["C", "2i", 0.2842, 0.0738, 0.6177], ["C", "2i", 0.3306, 0.3968, 0.0997], ["C", "2i", 0.3288, 0.5603, 0.2736], ["C", "2i", 0.3655, 0.4302, 0.2255], ["C", "2i", 0.3673, 0.601, 0.4028], ["H", "2i", 0.0544, 0.2969, 0.3812], ["H", "2i", 0.1832, 0.5213, 0.8507], ["H", "2i", 0.2344, 0.7575, 0.2347], ["H", "2i", 0.2793, 0.2424, 0.7589], ["H", "2i", 0.3279, 0.8435, 0.5116], ["H", "2i", 0.4212, 0.3585, 0.2866], ["O", "2i", 0.2303, 0.4489, 0.8987], ["O", "2i", 0.2762, 0.8958, 0.4458], ["N", "2i", 0.0923, 0.5206, 0.6632], ["N", "2i", 0.4003, 0.6404, 0.508], ["Br", "2i", 0.0964, 0.0307, 0.2357], ["Br", "2i", 0.1502, 0.7547, 0.9655], ["Br", "2i", 0.3666, 0.2158, 0.0306], ["Br", "2i", 0.3891, 0.9585, 0.731]], "relaxed_in": "r²SCAN+rVV10", "starting_structure": "a measured one from the Crystallography Open Database"}, "values": {"filled_shells": {"C 2p": {"electrons_per_atom": 2.6, "centre_eV": -5.12, "lower_mark_eV": -9.8, "upper_mark_eV": -1.1}, "H 1s": {"electrons_per_atom": 0.6, "centre_eV": -6.5, "lower_mark_eV": -10.3, "upper_mark_eV": -3.6}, "O 2p": {"electrons_per_atom": 4.6, "centre_eV": -5.32, "lower_mark_eV": -10.0, "upper_mark_eV": -1.9}, "N 2p": {"electrons_per_atom": 3.5, "centre_eV": -3.23, "lower_mark_eV": -4.6, "upper_mark_eV": -1.7}, "Br 4p": {"electrons_per_atom": 5.0, "centre_eV": -2.44, "lower_mark_eV": -5.6, "upper_mark_eV": -0.8}}, "shares_within_0.3_eV_of_the_valence_band_top_percent": {"C 2p": 53, "Br 4p": 22, "O 2p": 16, "N 2p": 8, "the rest": 1}, "shares_within_0.3_eV_of_the_conduction_band_bottom_percent": {"C 2p": 74, "N 2p": 15, "O 2p": 5, "Br 4p": 1, "the rest": 5}, "shares_of_the_highest_filled_state_percent": {"C 2p": 49, "Br 4p": 29, "O 2p": 14, "N 2p": 7, "the rest": 1}, "shares_of_the_lowest_empty_state_percent": {"C 2p": 73, "N 2p": 17, "O 2p": 4, "Br 4p": 1, "the rest": 4}}, "ground_state": {"method": "r²SCAN+rVV10", "program": "our DFT code", "energy_above_hull_meV_per_atom": 332, "magnetic_order": "none"}, "notes_on_the_results": {"notes": ["What a shell has below the lowest energy that is counted, as in the 2s bands of N, O and F, is left out, so its count can be short. That limit may run through a band here, so the marks and centres of H 1s may depend on it."]}, "run_times": {"this_property": ["Our DFT code, r²SCAN+rVV10 single point with density of states (56 atoms, 36 k-points, 336-point k-mesh for the density of states): 2.8 min on 16 vCPUs (AMD EPYC)."]}}